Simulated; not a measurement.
{"material": "amorphous Ge₁₅Te₅₀S₃₅", "nominal_atomic_percent": {"Ge": 15.0, "S": 35.0, "Te": 50.0}, "how_its_cells_were_made": "A learned potential (a NEP) cooled 6 melts of about 100 atoms (starting temperature 1200 K) at 0.7 K/ps, under 0.3 GPa, and another, PET-MAD, annealed them. VASP, in r²SCAN+rVV10 without spin, then relaxed each glass's atoms and volume at 0 K. The melts were cooled under a load, which was chosen to bring six trial glasses near their measured densities. So fast a quench leaves more disorder than a real glass has, and the composition may really crystallise or unmix.", "caution": "Some of these results are doubtful; see the notes after them.", "cell": "Number 6 of 6. One cell's values scatter about the glass's.", "atoms_in_the_cell": {"Ge": 15, "S": 35, "Te": 50}, "structure": {"method": "A learned potential's quench, last relaxed in r²SCAN+rVV10 by our DFT code.", "cubic_cell_side_angstrom": 14.701, "positions_angstrom": {"Ge": [[13.94, 0.14, 13.26], [8.17, 13.09, 2.67], [10.6, 14.46, 8.2], [0.52, 2.39, 6.1], [14.56, 8.44, 5.23], [11.18, 9.95, 12.41], [14.42, 5.5, 4.7], [8.16, 10.68, 4.35], [1.08, 14.14, 4.45], [14.08, 14.02, 7.44], [12.74, 10.87, 3.84], [3.46, 1.95, 4.37], [13.95, 13.18, 1.6], [12.55, 12.63, 10.51], [11.97, 10.43, 0.47]], "S": [[14.01, 4.21, 6.52], [11.28, 9.85, 2.49], [14.03, 2.19, 12.37], [5.65, 2.32, 4.48], [6.35, 14.31, 2.84], [9.08, 12.69, 4.68], [12.6, 13.04, 3.34], [14.42, 1.21, 4.4], [1.48, 6.9, 4.76], [14.08, 6.81, 11.97], [14.43, 12.89, 9.34], [0.47, 12.66, 6.02], [12.16, 14.13, 12.1], [9.4, 9.09, 11.37], [0.48, 1.19, 7.99], [7.83, 10.92, 2.12], [3.2, 14.54, 5.02], [12.81, 7.04, 4.88], [12.12, 8.58, 13.92], [9.71, 14.28, 1.49], [13.23, 0.38, 0.67], [10.42, 11.45, 13.9], [2.54, 2.19, 2.35], [14.42, 4.38, 2.82], [1.1, 13.64, 13.2], [5.15, 2.37, 0.15], [10.58, 12.66, 9.53], [13.99, 11.38, 0.28], [10.41, 0.69, 3.06], [12.92, 10.53, 11.14], [8.57, 14.4, 7.36], [1.35, 13.32, 2.39], [12.07, 14.22, 6.52], [0.07, 9.99, 3.61], [2.52, 3.34, 5.84]], "Te": [[5.71, 10.47, 5.24], [8.87, 2.09, 13.0], [2.61, 4.58, 13.08], [6.61, 2.95, 11.68], [13.49, 5.09, 10.4], [6.26, 11.05, 11.93], [3.22, 5.73, 8.85], [2.36, 4.59, 2.1], [3.47, 9.25, 2.24], [2.82, 8.44, 7.25], [7.09, 1.19, 0.86], [9.51, 7.1, 1.34], [3.73, 9.77, 9.5], [4.49, 12.76, 8.48], [5.78, 7.33, 2.95], [5.56, 4.64, 5.23], [1.15, 7.96, 10.76], [12.08, 5.96, 1.8], [8.32, 6.0, 3.67], [7.59, 1.15, 9.25], [9.78, 8.84, 5.41], [5.05, 0.81, 8.19], [5.15, 10.14, 14.56], [6.76, 13.69, 13.71], [9.97, 6.21, 8.22], [2.31, 3.55, 10.55], [10.8, 5.49, 10.75], [9.19, 2.96, 3.23], [9.73, 9.06, 8.93], [11.27, 3.58, 4.85], [5.98, 7.12, 14.55], [3.98, 12.68, 11.21], [11.1, 2.04, 9.34], [2.83, 9.12, 12.89], [1.72, 7.96, 0.52], [3.75, 0.92, 11.12], [4.31, 12.97, 14.7], [2.75, 0.74, 13.76], [9.75, 3.2, 7.19], [0.08, 9.0, 7.77], [5.06, 6.84, 11.93], [8.93, 4.75, 14.39], [6.15, 8.1, 6.61], [6.66, 9.21, 9.11], [7.27, 5.53, 10.85], [0.18, 3.49, 14.22], [11.75, 4.33, 14.27], [11.7, 10.64, 6.2], [5.32, 4.76, 1.43], [5.73, 4.8, 8.0]]}}, "density": {"method": "The volume that VASP's r²SCAN+rVV10 gave after the learned potential's quench.", "known_error": "It was about 4% under the measured density in 32 chalcogenide glasses and films.", "g_per_cm3": 4.49}, "thermal_conductivity": {"method": "Calculated by the harmonic theory of Allen and Feldman, in r²SCAN+rVV10 without spin, by our plane-wave PAW DFT code. That relaxed the cell's atoms again at its volume, to 0.003 eV/Å, and found its force constants by perturbation theory, at 300 eV and Γ. They were interpolated to 4×4×4 wavevectors. The long-ranged forces of the Born charges are left out in this cell, and the levels there are smeared by 0.05 eV. A mode's diffusivity sums its couplings to the others by the heat flux, and we gave that sum's delta function a Gaussian's standard deviation of 0.39 meV, which is four spacings of the lower half of the modes. The modes have Bose–Einstein statistics, and the structure is frozen at every temperature. Anharmonicity, the long free paths of sound waves, any electrons' heat and a film's interfaces are left out.", "known_error": "It usually reads low, and it failed its check on changes. For about 35 chalcogenide glasses and films at room temperature, it gave a median of about 0.75 of the measured value, and 0.6 to 1.15 for eight in ten. Most bulk selenides read about 0.7, as did Ge₂Sb₂Te₅, the best-measured film, while one laboratory's films and two Te-rich glasses mostly read high. It followed the changes among bulk Ge–Ga–Se glasses, but among like tellurides it did worse than assuming none. Other temperatures are unchecked, and many such glasses soften or crystallise below 600 K.", "at_300_k_w_per_m_k": 0.157, "along_x_y_and_z_at_300_k_w_per_m_k": [0.131, 0.17, 0.171], "by_temperature_w_per_m_k": {"100 K": 0.142, "150 K": 0.15, "200 K": 0.154, "250 K": 0.156, "300 K": 0.157, "400 K": 0.159, "500 K": 0.159, "600 K": 0.16}, "notes_on_the_results": {"cautions": ["Its response to a field was very uneven, or off by over 10% by the program's estimate, so it was run again without the field."]}}, "notes_on_the_results": {"caution": ["Some or all of this glass's cells have partly unmixed, into domains about as wide as a cell. So the values can depend on the cell's size, and needn't be a uniform glass's. "]}, "run_times": ["r²SCAN+rVV10 relaxation, perturbation theory with a field and Allen–Feldman sums in our DFT code (100 atoms): 1,004 s on 16 vCPUs (AMD EPYC).", "r²SCAN+rVV10 relaxation, perturbation theory and Allen–Feldman sums in our DFT code (100 atoms): 786 s on 16 vCPUs (AMD EPYC)."]}